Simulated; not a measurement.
{"step": "C2H6* → 2 CH3*", "face": "D0₂₃-ZrAl₃(110)", "about": "Part of a network of reactions for the thermal atomic layer deposition of ZrAl3 on itself. The slab was cut from the crystal at rev-vdW-DF2's lattice (a = 4.007, c = 17.296 Å), and is 8.6 Å thick, with its lowest 57% of atoms held and Al outermost. In rev-vdW-DF2 it had the lowest surface energy of 26 endings of 5 low-index faces that aren't polar, each in its smallest cell, at chemical potentials midway between those of the film's equilibria with its two neighbouring solids. In rev-vdW-DF2's tests of this slab with Cl, CO and an adatom, a finer k-mesh than the energies' moved an energy of adsorption by up to 0.03 eV (1.9%), a wider cell (where the site was the same) by 0.01 eV (0.7%), and more held layers by 0.05 eV (3.6%), where the percentages are of those energies' mean size. The film is taken to be this form of the crystal, though it may grow in another, or be amorphous.", "method": "Plane-wave PAW DFT in our DFT code. rev-vdW-DF2 made the structures and vibrations, from starts that learned potentials proposed, and r²SCAN+rVV10, optB88-vdW and RPBE are single points on those structures. optB88-vdW is close kin to rev-vdW-DF2, so their agreement shows little, and RPBE has no dispersion, so it binds large fragments too weakly. A star marks what is adsorbed. Each fragment is alone in its cell on a clean face, where a film that grows is crowded and rough. Energies are electronic, with no zero-point energy unless they say so. The slab is Al66Zr18, with its lowest 48 atoms held, in a cell of 1.47 nm² by 27.5 Å, with a dipole correction. Its k-mesh is 2×2 shifted for structures and 3×3 shifted for energies, which are extrapolated from a Gaussian smearing of 0.2 eV. Each energy had a search for lower electronic states. rev-vdW-DF2's also tested for a magnet, and the other methods have spin only where it found one. Wavenumbers are with the slab held still, so by the reduced mass the stretch of a bond to one of its atoms is too low, by up to about half where that atom is much the lighter. Reactants and products are each at their lowest found, and apart, from runs that aren't among those timed here. Free molecules and solids were relaxed in rev-vdW-DF2 too, in cells and meshes of their own, and each method has one cutoff for them and the slab. Atoms count as bonded within 1.22 times the sum of their covalent radii plus 0.1 Å, and hollows of different stacking aren't told apart.", "search": "The learned potential PET-MAD began 18 scans and 40 guesses with the bonds half made, and refined the lowest, which it also tried at 24 other places. Another learned potential climbed from 32 copies of the lowest tops. DFT tried 3 of the lowest paths, and a lower one may exist. Moves between sites and conformers are taken to be faster than the step. One calculator jumped between all these structures, which is the likely cause of any warning on its trajectory's energy.", "known_errors": ["Against 15 barriers of small molecules on Ru, Rh, Ir and NiAl, derived from measurements (three are those of functionals that match molecular beams, one of them RPBE), the mean absolute error was 0.41 eV (46% of the mean size) in rev-vdW-DF2, 0.50 (55%) in r²SCAN+rVV10, 0.35 (39%) in optB88-vdW and 0.16 (18%) in RPBE. On average rev-vdW-DF2 put the 7 from the gas 0.56 eV (77%) too low, the 5 splittings on the surface 0.29 eV (31%) too low and the 3 recombinations 0.28 eV (22%) too high. In rev-vdW-DF2, 29 differences between them of over 0.2 eV (0.87 on average) were 58% off, and 86% had the right sign. So rev-vdW-DF2 missed our pass mark (0.2 eV and 25%, with differences under 50% off and 85% right in sign). RPBE met it. Trends between faces are barely tested. No measured case had a halogen, a precursor or a large ligand, or was on Mo or a silicide.", "A random 162 steps were searched again on PET-MAD alone, about three times as hard and from another seed. In rev-vdW-DF2 its top was over 0.1 eV lower (about 14% of a typical barrier) in 24, and that much higher in 11. Only 10 of the lower ones were converged saddles that lead to the products, and those were at most 0.5 eV lower.", "As a test of the program alone, VASP made r²SCAN+rVV10 single points on the same structures for 1099 steps of smaller fragments without spin. Its barriers differed from our DFT code's by a mean 0.004 eV (0.6% of their mean size), and by at most 0.03."], "outcome": "The top is a saddle that was converged on DFT's forces, with a negative curvature along its mode. DFT relaxations from its two sides gave the structures before and after it. Those could stop at 0.05 eV/Å, so either may be a shelf and no true minimum.", "top_above_the_reactants_eV": {"rev-vdW-DF2": 2.58, "r²SCAN+rVV10": 2.7, "optB88-vdW": 2.6, "RPBE": 2.79, "range": "0.21 eV, 8% of their mean size (0.12 eV without RPBE)"}, "top_above_the_free_molecule_eV": {"rev-vdW-DF2": 2.37, "r²SCAN+rVV10": 2.5, "optB88-vdW": 2.34, "RPBE": 2.87, "range": "0.53 eV, 21% of their mean size (0.16 eV without RPBE)", "signs": "agree"}, "reaction_energy_eV": {"rev-vdW-DF2": 0.05, "r²SCAN+rVV10": 0.03, "optB88-vdW": -0.01, "RPBE": 0.15, "range": "0.16 eV, of values near zero (0.06 eV without RPBE)", "signs": "too near zero to tell"}, "rates": {"about": "By transition-state theory, at kT/h over the highest in free energy of the top and the two sides, with no tunnelling, diffusion or count of equivalent paths. Where two fragments meet, a constant is per site, and is to be multiplied by both coverages. The adsorbate's atoms vibrate harmonically on a rigid slab, with imaginary modes and those under 50 cm⁻¹ raised to that, which understates the entropy of what is loosely bound.", "°C": [200, 300, 400], "forward": {"rev-vdW-DF2_zero_point_change_to_the_top_eV": -0.13, "rev-vdW-DF2_prefactor_over_the_top_at_300_°C_per_s": "2.3e+11", "log10_rate_constant_per_s": {"rev-vdW-DF2": [-14.9, -10.2, -7.0], "r²SCAN+rVV10": [-16.2, -11.3, -7.9], "optB88-vdW": [-15.0, -10.4, -7.1], "RPBE": [-17.1, -12.1, -8.5], "range": [2.2, 1.9, 1.5], "range_without_RPBE": [1.3, 1.1, 0.9]}}, "backward": {"rev-vdW-DF2_zero_point_change_to_the_top_eV": 0.02, "rev-vdW-DF2_prefactor_over_the_top_at_300_°C_per_s": "8.5e+11", "log10_rate_constant_per_s": {"rev-vdW-DF2": [-15.3, -10.5, -7.2], "r²SCAN+rVV10": [-16.8, -11.8, -8.2], "optB88-vdW": [-16.0, -11.2, -7.7], "RPBE": [-16.4, -11.5, -8.0], "range": [1.5, 1.3, 1.0], "range_without_RPBE": [1.5, 1.3, 1.0]}}, "from_the_gas": {"about": "Of an ideal gas that is trapped at every collision, and then either leaves or takes this step, on 15 sites a nm².", "collisions_per_site_and_s_at_10_Pa": [15000.0, 13000.0, 12000.0], "log10_chance_per_collision": {"rev-vdW-DF2": [-26.6, -22.2, -19.1], "r²SCAN+rVV10": [-28.0, -23.3, -20.0], "optB88-vdW": [-26.3, -21.9, -18.8], "RPBE": [-32.0, -26.6, -22.8], "range": [5.7, 4.7, 4.0], "range_without_RPBE": [1.7, 1.4, 1.2]}}}, "in_rev-vdW-DF2": {"apart": {"C2H6*": "no bond to the slab", "CH3*": "C to 1 Al"}, "along_the_path": {"before": {"eV_against_the_top_on_the_structures_mesh": -2.53, "parting_C1–C5_Å": 1.53, "bonded": "no bond to the slab"}, "top": {"eV_against_the_top_on_the_structures_mesh": 0.0, "parting_C1–C5_Å": 2.21, "bonded": "C to 1 Al (×2)"}, "after": {"eV_against_the_top_on_the_structures_mesh": -1.81, "parting_C1–C5_Å": 3.04, "bonded": "C to 1 Al; C to 1 Al and 1 Zr"}}, "at_the_top": {"bonds_to_the_slab_Å": {"C1–Al(s)": [2.27], "C5–Al(s)": [2.36]}, "own_bonds_Å": {"C1–H2": 1.09, "C1–H3": 1.09, "C1–H4": 1.1, "C5–H6": 1.09, "C5–H7": 1.09, "C5–H8": 1.1}, "bader_charge_e": -0.45, "bader_charges_e": {"C1": -0.37, "H2": 0.03, "H3": 0.03, "H4": 0.03, "C5": -0.28, "H6": 0.04, "H7": 0.04, "H8": 0.03}, "work_function_eV": {"clean": 4.21, "with_it": 3.9}, "largest_move_of_a_slab_atom_Å": 0.23, "wavenumbers_cm-1": "610i 83 93 98 107 251 279 283 595 630 767 774 1087 1118 1360 1381 1389 1401 2896 2956 3032 3086 3099 3105", "structure_Å": "C1 0.00 0.00 2.27; H2 -0.52 -0.75 2.88; H3 0.59 0.71 2.86; H4 -0.73 0.55 1.66; C5 1.68 -1.43 2.24; H6 2.68 -1.18 1.89; H7 1.56 -1.25 3.30; H8 1.35 -2.44 1.95; Al(s) 0.84 -0.52 0.23"}}, "notes": ["No barrier was sought between the gas and its adsorbed state."], "run_times": ["a search for a fragment's poses with the learned potential PET-MAD (92 atoms): 174 s on 16 vCPUs (AMD EPYC).", "a search for a step's saddles with the learned potential PET-MAD (92 atoms): 2,472 s on 16 vCPUs (Intel Xeon).", "rev-vdW-DF2 search for a saddle and its ends in our DFT code, with the learned potential PET-MAD choosing the steps (92 atoms): 2,245 s on 16 vCPUs (Intel Xeon).", "rev-vdW-DF2 relaxation of a slab in our DFT code (84 atoms): 34 s on 16 vCPUs (Intel Xeon).", "rev-vdW-DF2 single point on a slab in our DFT code, with a search for lower electronic states, 3 runs (84 to 92 atoms): 20 to 343 s each on 16 vCPUs (AMD EPYC).", "r²SCAN+rVV10 single point on a slab in our DFT code, with a search for lower electronic states, 2 runs (84 to 92 atoms): 112 to 161 s each on 16 vCPUs (AMD EPYC).", "optB88-vdW single point on a slab in our DFT code, with a search for lower electronic states, 2 runs (84 to 92 atoms): 71 to 164 s each on 16 vCPUs (AMD EPYC, Intel Xeon).", "RPBE single point on a slab in our DFT code, with a search for lower electronic states, 2 runs (84 to 92 atoms): 30 to 53 s each on 16 vCPUs (AMD EPYC, Intel Xeon).", "searches for saddles and their ends with a learned potential, and not DFT (92 atoms): 29 s on one shared H100.", "rev-vdW-DF2 force constants of an adsorbate by finite differences in our DFT code, 2 runs (92 atoms): 834 to 1,134 s each on 16 vCPUs (Intel Xeon)."]}